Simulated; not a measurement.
{"material": "amorphous C₃₉B₃₀H₂₀N₁₁ at 2.471 g/cm³", "family": "covalent amorphous films", "design": {"base": "C", "second": "H", "second_percent": 20, "third": "N", "third_percent": 11, "fourth": "B", "fourth_percent": 30, "packing": 87}, "nominal_atomic_percent": {"B": 30.0, "C": 39.0, "H": 20.0, "N": 11.0}, "method": "One cell of this glass, which learned potentials quenched from the melt and DFT then relaxed. One cell's values scatter about the glass's. Springs hindered gas molecules from forming while it was hot, and where there is Si they also hinder any O from bonding to C or H. The density is an input. So fast a quench leaves far more dangling bonds than a real film has, and the composition may really crystallise or unmix. VASP then calculated the cells in r²SCAN+rVV10 at one k-point, without spin. A cell counts as relaxed if no force is over 0.15 eV/Å. A learned potential proposes how the ions follow a strain or a field, and directions in which it slides are pinned. That can leave one cell's modulus a fifth too high. The moduli are Voigt's averages, an upper bound. Neighbours are counted within 0.4 Å of the sum of their covalent radii but not across four-membered rings, and their means are over the atoms other than hydrogen. The mean bond length averages each kind of bond's median, and leaves out bonds to hydrogen. The formation energy is from the elements' crystals and molecules, whose runs had their own cutoff and k-meshes, with no correction. The electrons' responses are plain r²SCAN's. The spectrum is of independent electrons on a finer mesh, with the empty bands raised by HSE06's shift. The index is at 633 nm, from ε∞ in a finite field, with that spectrum's dispersion. A defect's absorption can pull a cell's index below √ε∞.", "check_against_measurements": {"summary": "Against measurements on deposited films, at their measured densities, this method's mean error, and its root-mean-square error in a change, were: Young's modulus 15% high and 31% (9 cases, and 4 with no value); index 31% high and 76% (10 cases, and 7 with no value); dielectric constant κ 4% low and 23% (13 cases, and 1 with no value). Over amorphous materials of all sorts, they were 1% high and 2% for 50 bond lengths, and 1% high and 13% for 53 coordination numbers. The index did no better than predicting no change. No formation energy or thermal conductivity was compared.", "properties": {"Young's modulus": {"bar": "missed, with an error in a change of 31%, against a bar of 22% and 143% for predicting no change", "least_change_taken_as_resolved": "37%"}, "dielectric constant κ": {"bar": "missed, with an error in a change of 23%, against a bar of 15% and 40% for predicting no change", "least_change_taken_as_resolved": "27%"}, "mean bond length": {"bar": "missed, with an error in a change of 2.7% among films, against a bar of 2% and 22% for predicting no change", "least_change_taken_as_resolved": "4%"}, "mean coordination number": {"bar": "missed, with an error in a change of 13% (15% among films), against a bar of 10% and 69% for predicting no change", "least_change_taken_as_resolved": "17%"}}, "failed": {"refractive index": "an error in a change of 76%, against a bar of 3.5% and 18% for predicting no change"}}, "atoms_in_the_cell": {"B": 34, "C": 45, "H": 23, "N": 13}, "density_g_per_cm3": 2.471, "youngs_modulus_gpa": 304.922, "mean_coordination": 3.793, "mean_bond_length_angstrom": 1.574, "formation_energy_ev_per_atom": 0.083, "pressure_gpa": 12.434, "bulk_modulus_gpa": 225.922, "shear_modulus_gpa": 119.572, "failures": [], "structure_from_the_learned_potential": {"cubic_cell_side_angstrom": 9.078, "positions_angstrom": {"B": [[1.582, 8.643, 0.352], [3.591, 4.891, 1.093], [0.965, 5.448, 3.095], [6.391, 6.785, 5.283], [0.889, 7.408, 2.248], [3.184, 8.46, 2.197], [8.295, 7.718, 7.729], [1.352, 0.816, 3.474], [2.242, 3.784, 6.108], [8.413, 3.894, 2.849], [8.875, 6.902, 4.552], [5.116, 2.235, 1.989], [5.914, 4.25, 2.479], [4.101, 6.002, 6.214], [4.482, 8.418, 4.37], [3.203, 8.895, 0.621], [7.692, 6.028, 8.922], [3.838, 7.294, 0.865], [7.794, 4.918, 5.301], [6.013, 0.357, 5.278], [7.616, 6.164, 2.481], [4.293, 3.468, 4.943], [0.438, 4.858, 7.285], [4.534, 3.861, 6.802], [5.539, 7.26, 0.745], [0.345, 3.354, 4.975], [5.937, 6.932, 7.451], [2.71, 7.172, 3.561], [2.529, 2.094, 4.301], [1.925, 8.549, 4.739], [1.834, 3.105, 2.031], [3.498, 1.195, 2.051], [0.783, 0.0, 7.615], [4.949, 6.595, 2.185]], "C": [[0.589, 2.397, 7.338], [5.871, 1.977, 8.608], [6.727, 2.874, 0.22], [5.22, 0.423, 6.688], [2.821, 3.407, 0.871], [8.423, 4.696, 8.551], [8.466, 2.738, 3.9], [4.54, 2.353, 8.86], [1.499, 3.586, 7.502], [3.95, 1.845, 4.999], [0.61, 7.62, 6.969], [7.388, 1.549, 6.926], [6.62, 3.881, 5.097], [4.083, 7.555, 3.084], [8.985, 6.594, 3.044], [8.972, 1.419, 3.212], [4.63, 8.426, 8.975], [6.015, 4.377, 6.468], [3.826, 0.865, 6.202], [0.721, 4.134, 2.259], [4.9, 8.161, 7.459], [8.275, 8.656, 9.049], [2.248, 5.741, 3.824], [0.636, 7.857, 5.432], [6.385, 2.922, 1.648], [6.489, 7.233, 2.233], [7.168, 2.497, 4.646], [6.136, 1.329, 7.44], [3.88, 3.132, 7.925], [0.899, 7.122, 0.675], [8.302, 2.427, 7.594], [3.377, 8.568, 5.539], [1.8, 8.413, 2.997], [3.53, 4.551, 5.837], [3.669, 7.546, 6.671], [2.606, 3.439, 8.456], [1.288, 6.268, 7.486], [7.359, 1.234, 5.501], [7.809, 3.361, 8.567], [5.624, 5.894, 6.308], [1.768, 6.397, 8.925], [8.547, 7.227, 0.201], [6.646, 8.26, 3.327], [3.905, 2.38, 0.997], [4.823, 0.935, 4.214]], "H": [[2.865, 7.612, 7.378], [2.01, 5.661, 4.882], [6.321, 0.147, 2.977], [6.725, 4.2, 7.261], [1.48, 1.134, 5.971], [0.714, 4.721, 1.347], [7.226, 2.475, 2.165], [6.443, 2.171, 3.921], [8.295, 0.821, 5.166], [5.215, 5.09, 4.22], [8.923, 8.617, 5.323], [2.138, 6.07, 6.87], [5.689, 5.388, 8.887], [8.193, 0.698, 3.329], [7.706, 8.332, 3.522], [3.187, 1.159, 7.02], [5.218, 0.188, 0.283], [7.4, 0.145, 0.264], [8.995, 1.575, 2.125], [6.927, 7.827, 1.38], [0.158, 4.691, 0.18], [7.173, 7.66, 7.19], [3.045, 5.045, 3.631]], "N": [[7.682, 6.314, 5.119], [1.046, 1.175, 6.887], [5.985, 8.013, 4.628], [4.763, 1.287, 2.883], [0.442, 0.315, 9.067], [7.309, 4.825, 2.598], [1.704, 3.015, 5.025], [5.48, 4.109, 4.125], [9.006, 4.439, 5.828], [4.768, 5.093, 1.909], [3.074, 6.111, 0.386], [6.18, 6.286, 8.843], [2.314, 1.896, 2.785]]}}, "structure_relaxed_by_dft": {"cubic_cell_side_angstrom": 9.078, "positions_angstrom": {"B": [[1.607, 8.694, 0.307], [3.581, 4.859, 1.095], [0.961, 5.425, 3.076], [6.371, 6.775, 5.295], [0.868, 7.452, 2.267], [3.161, 8.458, 2.196], [8.318, 7.753, 7.746], [1.33, 0.824, 3.452], [2.238, 3.788, 6.075], [8.391, 3.891, 2.825], [8.86, 6.903, 4.569], [5.12, 2.177, 1.967], [5.928, 4.228, 2.459], [4.083, 6.001, 6.201], [4.463, 8.431, 4.37], [3.222, 8.896, 0.624], [7.709, 6.037, 8.937], [3.805, 7.284, 0.975], [7.766, 4.912, 5.292], [6.008, 0.355, 5.259], [7.62, 6.165, 2.462], [4.319, 3.463, 4.926], [0.441, 4.86, 7.28], [4.531, 3.823, 6.782], [5.529, 7.274, 0.737], [0.333, 3.379, 4.936], [5.881, 6.877, 7.465], [2.703, 7.174, 3.586], [2.503, 2.073, 4.297], [1.918, 8.557, 4.756], [1.813, 3.097, 2.021], [3.481, 1.208, 2.033], [0.8, 0.009, 7.642], [4.968, 6.556, 2.17]], "C": [[0.602, 2.418, 7.335], [5.883, 1.983, 8.594], [6.748, 2.843, 0.24], [5.236, 0.425, 6.676], [2.798, 3.38, 0.848], [8.446, 4.701, 8.561], [8.454, 2.742, 3.871], [4.547, 2.35, 8.852], [1.515, 3.623, 7.462], [3.951, 1.852, 4.996], [0.634, 7.63, 7.001], [7.4, 1.562, 6.903], [6.603, 3.863, 5.087], [4.063, 7.514, 3.04], [8.987, 6.589, 3.045], [8.96, 1.433, 3.168], [4.693, 8.442, 8.99], [6.0, 4.349, 6.466], [3.823, 0.856, 6.209], [0.722, 4.125, 2.259], [4.929, 8.159, 7.458], [8.286, 8.693, 9.068], [2.244, 5.736, 3.807], [0.636, 7.846, 5.454], [6.373, 2.895, 1.665], [6.468, 7.219, 2.241], [7.169, 2.492, 4.625], [6.142, 1.353, 7.413], [3.881, 3.114, 7.913], [0.889, 7.146, 0.682], [8.301, 2.44, 7.586], [3.385, 8.558, 5.543], [1.806, 8.423, 3.018], [3.539, 4.56, 5.83], [3.679, 7.541, 6.677], [2.616, 3.451, 8.436], [1.298, 6.262, 7.511], [7.377, 1.214, 5.475], [7.829, 3.344, 8.6], [5.614, 5.866, 6.322], [1.76, 6.403, 8.956], [8.546, 7.248, 0.23], [6.647, 8.24, 3.34], [3.9, 2.372, 0.971], [4.823, 0.917, 4.207]], "H": [[2.886, 7.612, 7.402], [1.923, 5.704, 4.852], [6.367, 0.141, 2.982], [6.714, 4.182, 7.256], [1.591, 1.177, 6.05], [0.711, 4.77, 1.375], [7.204, 2.427, 2.185], [6.439, 2.162, 3.904], [8.324, 0.827, 5.133], [5.242, 5.097, 4.188], [8.898, 8.587, 5.343], [2.168, 6.073, 6.908], [5.722, 5.377, 8.97], [8.167, 0.716, 3.268], [7.706, 8.284, 3.56], [3.192, 1.157, 7.033], [5.25, 0.259, 0.243], [7.394, 0.184, 0.227], [8.995, 1.606, 2.079], [6.885, 7.809, 1.368], [0.19, 4.714, 0.19], [7.223, 7.699, 7.204], [3.042, 5.026, 3.667]], "N": [[7.65, 6.307, 5.101], [1.035, 1.199, 6.901], [5.956, 7.992, 4.62], [4.749, 1.255, 2.861], [0.449, 0.363, 0.056], [7.308, 4.827, 2.565], [1.691, 3.035, 4.986], [5.475, 4.104, 4.099], [8.98, 4.445, 5.822], [4.774, 5.057, 1.881], [3.051, 6.098, 0.445], [6.185, 6.288, 8.845], [2.302, 1.9, 2.767]]}}, "run_times": ["melt and quenches on learned NEPs in LAMMPS, and an anneal on PET-MAD-S 1.6, 6 runs (114 to 118 atoms): 7,515 to 8,901 s each on 4 vCPUs (AMD EPYC).", "r²SCAN+rVV10 relaxation in VASP, 6 runs (114 to 118 atoms): 418 to 901 s each on 16 vCPUs (AMD EPYC, Intel Xeon).", "r²SCAN response to a field in VASP, 3 runs (114 to 115 atoms): 490 to 1,019 s each on 16 vCPUs (AMD EPYC, Intel Xeon).", "r²SCAN+rVV10 force constants in VASP, 2 runs (115 atoms): 610 to 968 s each on 16 vCPUs (AMD EPYC).", "r²SCAN+rVV10 elastic constants in VASP, 6 runs (114 to 118 atoms): 535 to 1,323 s each on 16 vCPUs (AMD EPYC, Intel Xeon).", "HSE06 levels in VASP, 4 runs (114 to 115 atoms): 49 to 70 s each on 16 vCPUs (AMD EPYC).", "r²SCAN optical spectrum in VASP, 4 runs (114 to 115 atoms): 199 to 847 s each on 16 vCPUs (AMD EPYC).", "r²SCAN+rVV10 force constants in VASP, with no result: 479 s on 16 vCPUs (AMD EPYC).", "r²SCAN response to a field in VASP, with no result: 2,441 s on 16 vCPUs (AMD EPYC)."]}